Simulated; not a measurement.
{"formula": "BaPbO3", "space_group": "Imma", "property": "dielectric response", "method": {"name": "r²SCAN perturbation theory, at 0 K", "program": "dft", "known_error": "In our tests against measurements, in r²SCAN, electronic permittivities were typically 5% off (81 crystals)."}, "caution": "Some of these results are doubtful; see the notes after them.", "structure": {"cell": {"a": 6.047, "b": 8.537, "c": 6.118}, "sites": [["Ba", "4e", 0, 0.25, 0.4953], ["Pb", "4a", 0, 0, 0], ["O", "4e", 0, 0.25, 0.9352], ["O", "8g", 0.25, 0.036, 0.25]], "relaxed_in": "r²SCAN", "starting_structure": "a measured one from the Crystallography Open Database"}, "values": {"static_permittivity": null, "electronic_permittivity": null, "ionic_permittivity": null, "refractive_index": null, "principal_refractive_indices": null, "birefringence": null, "reflectance_below_the_gap": null, "electronic_polarisability_Å3_per_formula_unit": null, "static_permittivity_tensor": null, "electronic_permittivity_tensor": null, "born_charges_e": null, "infrared_active_frequencies_cm-1": null, "permittivity_that_each_adds": null, "other_optical_frequencies_cm-1": null, "highest_polar_longitudinal_frequency_cm-1": null}, "ground_state": {"method": "r²SCAN", "program": "dft", "energy_above_hull_meV_per_atom": 0, "magnetic_order": "none"}, "notes_on_the_results": {"notes": ["The k-mesh may be coarse for the vibrations. It wasn't refined further, since a small error in their forces would change the static permittivity by under 4%.", "The numbers that follow are only as calculated, and are too unsure to count as results. In r²SCAN the least direct gap is only 0.29 eV, under our limit of 0.3 eV, below which the response to a field may not be converged.", "Electronic permittivity ε∞, with the ions held: 7.01 along a, 6.98 along b and 7.05 along c, with a mean of 7.01. Well below the gap and above the vibrations, the mean gives a refractive index of 2.648, and the birefringence is 0.014. The least direct gap is only 0.29 eV in r²SCAN, whose gaps are usually too narrow, and spin–orbit coupling is left out, so the electronic permittivity and the figures that follow from it may be far off.", "Born charges in e, as means over directions: Ba +2.70, Pb +4.81, O1 −2.51 (principal values −3.66, −2.13 and −1.73), O2 −2.50 (principal values −3.81, −1.87 and −1.81).", "Static permittivity, with the ions free and the cell held: 32.1 along a, 24.0 along b and 21.7 along c, with a mean of 25.9. Of the 18.9 that the ions add to the mean permittivity, 3.77 comes from the vibration at 94 cm⁻¹ (kinetic energy 54% Ba, 29% O and 17% Pb), 2.81 from that at 179 cm⁻¹ (92% O) and 2.28 from that at 203 cm⁻¹ (86% O and 14% Pb). The polar vibrations' mean frequency, weighted by what each adds and taken over inverse squares, is 145 cm⁻¹.", "Optical vibrations at Γ, without the longitudinal shift, run from 62 to 617 cm⁻¹, and number 27. The lowest optical vibration's kinetic energy is 100% O, and the highest one's 100% O. With the field that a long polar wave brings, the polar vibrations reach 600 cm⁻¹ at most, so the highest frequency is still the 617 of one that isn't polar.", "The remaining notes are on the crystal's structure and ground state.", "In r²SCAN, a gap as narrow as this crystal's is often half the real one, or less."]}, "run_times": {"this_property": ["r²SCAN DFPT Γ-point phonons, permittivity and Born charges with their ground state (10 atoms, 6×6×6 k-mesh, further k-points of its own for the field's response): 62 s on 16 vCPUs (AMD EPYC)."]}}